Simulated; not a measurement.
{"reaction": "MoO2F2 → MoO2F + F", "what": "Loss of F from difluorodioxomolybdenum as a radical, in the gas", "about": "Each species is calculated as one uncharged molecule in vacuum, in its lowest form found, whatever its form in a real solid, liquid or vapour. Molecules are chosen to fill series, and some have never been made.", "series": ["Loss of F from MO2F2 as a radical, in the gas", "Loss of X from MoO2X2 as a radical, in the gas", "Loss of F from MoFₙO₄₋ₙ as a radical, in the gas"], "method": {"program": "The DFT code, in Gaussian basis sets, with all electrons and scalar relativity (X2C).", "structures": "Shapes, conformers and spins were searched with the learned potential OrbMol-v2. The lowest few of each spin were then relaxed in PBE0-D3(BJ), which also gave the harmonic vibrations. That used x2c-TZVPPall on C and H, and the energies' basis on other atoms.", "energies": "Single points on those structures, each with a search for lower electronic states, in x2c-TZVPPall (quadruple zeta from K on) with added diffuse functions, and with no counterpoise correction. Open shells are unrestricted, and so is a singlet where that lowers it. Each species has the spin that is lowest in ωB97M-V, which is the main method. ωB97M(2) is a double hybrid. Its second-order term can fail badly for a partly filled d shell, above all in the first row.", "CCSD(T)": "On restricted Hartree–Fock orbitals, in x2c-TZVPPall, plus MP2's change on going to x2c-QZVPPall with added diffuse functions. Hf to Hg instead have cc-pwCVTZ-PP and cc-pwCVQZ-PP, with core potentials. The valence is correlated, with any shells just under it, and the rest is frozen. It isn't extrapolated to a complete basis.", "thermal_terms": "An ideal gas at 1 bar, of rigid rotors with PBE0-D3(BJ)'s unscaled harmonic vibrations. The entropy of modes under about 100 cm⁻¹ is damped by Grimme's formula. Only one conformer counts, so entropies and free energies of floppy molecules are rough. All the methods share these terms, and the spin–orbit shift.", "charges_and_bond_orders": "Intrinsic charges and spin populations come from the DFT code's own form of intrinsic atomic orbitals, and bond orders are Wiberg–Mayer indices in similar orbitals.", "spin_orbit_coupling": "Its shift is that of self-consistent two-component PBE0, in a triple-zeta basis with spin–orbit core potentials on heavy atoms. A light degenerate radical has its first-order lowering instead, and a free F, Cl or Br atom has its hydride's shift plus that lowering (an atom's from the DFT code's built-in PBE atom)."}, "check_against_measurements": "On 30 measured transition metals' bond enthalpies (nearly all to F, Cl or methyl, and none of them to Zr or Hf), ωB97M-V is off by a mean of 18 kJ/mol (4.8%), and passes the marks that were set beforehand. Its changes between like molecules are 23% off, and 47 of the 49 clear ones have the right sign. The other methods' mean errors are PBE0-D3(BJ) 3.7%, r²SCAN-D4 6.2%, ωB97M(2) 5.3%, CCSD(T) 3.8% on 25. CCSD(T)'s leaves out 1 case with a free Cu atom or opposed spins, withheld by a rule made after this check showed that such values can be far off.", "check_of_the_search": "Of 139 random reactions that were searched again, with 2.5 times the effort and other random starts, 0 of 263 species and 2 of 32 saddles came out over 4 kJ/mol lower. The largest fall in a barrier was 41 kJ/mol (13%). The reaction enthalpies moved by a mean of 0.1 kJ/mol (0.04%). That leaves out 1 whose repeat hadn't ended.", "products_less_reactants": {"enthalpy_at_298_K_kJ_per_mol": {"ωB97M-V": 540.8, "PBE0-D3(BJ)": 538.9, "r²SCAN-D4": 563.9, "ωB97M(2)": 545.2, "CCSD(T)": 537.7}, "agreement": "The 5 values agree on its sign. They span 26 kJ/mol, or 5% of ωB97M-V's.", "its_parts_kJ_per_mol": {"ωB97M-V electronic energy": 547.1, "spin–orbit shift": -1.9, "PBE0-D3(BJ) zero-point energy": -8.6, "heating to 298 K": 4.2}, "PBE0-D3(BJ)_entropy_at_298_K_J_per_mol_K": 152, "ωB97M-V_Gibbs_energy_at_1_bar_kJ_per_mol": {"298 K": 495, "500 K": 465, "700 K": 434}, "D3(BJ)_dispersion's_part_of_PBE0's_value_kJ_per_mol": 2.3}, "the_broken_bond_in_PBE0-D3(BJ)": {"ligand": "F", "distances_Å": {"Mo–F": 1.838}, "bond_order": 0.71, "relaxed_force_constant_N_per_m": 467, "ligand's_intrinsic_charge_e": -0.48, "ligand's_Bader_charge_e": -0.62, "electronic_energy_to_part_the_unrelaxed_fragments_kJ_per_mol": 559, "their_relaxation_afterwards_kJ_per_mol": {"the rest": -14, "the ligand": 0}}, "ceilings_on_the_rate": {"method": "A rough ceiling, as no path was searched: the equilibrium constant, times the rate at which the two products would rejoin if every collision of hard spheres 5 Å across did so, and at most kT/h. A barrier to rejoining, a change of spin or the need to line up makes the real rate lower, perhaps by powers of ten. It's the forward rate alone, in the high-pressure limit, so a small molecule at a reactor's pressure can be far slower, and a surface far faster. The rates aren't checked against measurements, and an error of 10 kJ/mol changes one 8-fold at 300 °C. The methods share their entropies, whose error can be tenfold too, and isn't in the spread.", "200 °C": {"log10_of_the_rate_per_s": {"ωB97M-V": -41.8, "PBE0-D3(BJ)": -41.6, "r²SCAN-D4": -44.3, "ωB97M(2)": -42.3, "CCSD(T)": -41.4}, "spread_across_methods_in_powers_of_ten": 2.9, "in_ωB97M-V": {"set_by": "the products' parting", "ΔH_kJ_per_mol": 541, "log10_of_the_prefactor_of_exp(−ΔH/RT)_per_s": 18.0}}, "300 °C": {"log10_of_the_rate_per_s": {"ωB97M-V": -31.4, "PBE0-D3(BJ)": -31.2, "r²SCAN-D4": -33.5, "ωB97M(2)": -31.8, "CCSD(T)": -31.1}, "spread_across_methods_in_powers_of_ten": 2.4, "in_ωB97M-V": {"set_by": "the products' parting", "ΔH_kJ_per_mol": 541, "log10_of_the_prefactor_of_exp(−ΔH/RT)_per_s": 17.9}}, "400 °C": {"log10_of_the_rate_per_s": {"ωB97M-V": -24.1, "PBE0-D3(BJ)": -24.0, "r²SCAN-D4": -25.9, "ωB97M(2)": -24.4, "CCSD(T)": -23.9}, "spread_across_methods_in_powers_of_ten": 2.0, "in_ωB97M-V": {"set_by": "the products' parting", "ΔH_kJ_per_mol": 541, "log10_of_the_prefactor_of_exp(−ΔH/RT)_per_s": 17.9}}}, "species": [{"species": "MoO2F2", "name": "difluorodioxomolybdenum", "formula": "F2MoO2", "spin": "singlet", "starts_relaxed": {"by the learned potential": 16, "by DFT, until clearly higher": 3}, "in_PBE0-D3(BJ)": {"bonds_to_the_centre": [{"ligand": "O", "count": 2, "distances_Å": {"Mo–O": 1.66}, "bond_order": 1.88, "relaxed_force_constant_N_per_m": 900, "ligand's_intrinsic_charge_e": -0.5}, {"ligand": "F", "count": 2, "distances_Å": {"Mo–F": 1.838}, "bond_order": 0.71, "relaxed_force_constant_N_per_m": 467, "ligand's_intrinsic_charge_e": -0.48}], "angles_degrees": {"F–Mo–F": [111], "F–Mo–O": [110], "O–Mo–O": [107]}, "centre's_charge_e": {"intrinsic": 1.96, "Bader": 2.8}, "dipole_moment_D": 0.89, "highest_filled_level_eV": -10.11, "orbital_gap_eV": 6.83, "zero_point_energy_kJ_per_mol": 29.4, "entropy_at_298_K_J_per_mol_K": 315, "strongest_harmonic_infrared_bands_[cm⁻¹,km/mol]": [[282, 18], [710, 108], [730, 172], [1050, 242], [1085, 90]], "atoms_Å": "Mo 0.000 0.000 0.000; O -0.230 -1.181 -1.144; O -1.489 0.676 0.289; F 0.653 -0.750 1.546; F 1.149 1.280 -0.649"}}, {"species": "MoO2F", "name": "fluorodioxomolybdenum", "formula": "FMoO2", "spin": "doublet", "⟨S²⟩_in_ωB97M-V": 0.754, "starts_relaxed": {"by the learned potential": 16, "by DFT, until clearly higher": 5}, "in_PBE0-D3(BJ)": {"bonds_to_the_centre": [{"ligand": "O", "count": 2, "distances_Å": {"Mo–O": 1.671}, "bond_order": 1.93, "relaxed_force_constant_N_per_m": 840, "ligand's_intrinsic_charge_e": -0.53}, {"ligand": "F", "count": 1, "distances_Å": {"Mo–F": 1.857}, "bond_order": 0.68, "relaxed_force_constant_N_per_m": 428, "ligand's_intrinsic_charge_e": -0.52}], "angles_degrees": {"F–Mo–O": [118], "O–Mo–O": [110]}, "centre's_charge_e": {"intrinsic": 1.58, "Bader": 2.29}, "centre's_intrinsic_spin_population": 0.99, "dipole_moment_D": 2.03, "highest_filled_level_eV": -7.6, "orbital_gap_eV": 3.88, "zero_point_energy_kJ_per_mol": 20.8, "entropy_at_298_K_J_per_mol_K": 308, "strongest_harmonic_infrared_bands_[cm⁻¹,km/mol]": [[152, 25], [218, 7], [692, 125], [1010, 262], [1060, 83]], "atoms_Å": "Mo 0.000 0.000 0.000; O 0.414 -1.596 -0.272; O -1.379 0.398 -0.855; F 1.363 1.257 0.109"}}, {"species": "F", "name": "fluorine atom", "formula": "F", "smiles": "[F]", "spin": "doublet", "⟨S²⟩_in_ωB97M-V": 0.752}], "run_times": ["search over shapes, conformers and spins, with the learned potential OrbMol-v2, 2 runs (4 to 5 atoms): 15 to 29 s each on 4 vCPUs (AMD EPYC).", "PBE0-D3(BJ) relaxations and vibrations, in the DFT code, 3 runs (1 to 5 atoms): 4 to 249 s each on 4 vCPUs (AMD EPYC).", "single points in four functionals, with PBE0's charges and bond orders, in the DFT code, 3 runs (1 to 5 atoms): 3 to 41 s each on 4 vCPUs (AMD EPYC).", "PBE0 single points without and with spin–orbit coupling, in the DFT code, 3 runs (2 to 5 atoms): 3 to 15 s each on 4 vCPUs (AMD EPYC).", "CCSD(T) in a triple-zeta basis, and MP2 in a quadruple-zeta one, in the DFT code, 2 runs (4 to 5 atoms): 19 to 60 s each on 8 vCPUs (AMD EPYC).", "CCSD(T) in a triple-zeta basis, and MP2 in a quadruple-zeta one, in the DFT code (1 atoms): 4 s on 4 vCPUs (AMD EPYC).", "PBE0-D3(BJ) single points of the two unrelaxed fragments, in the DFT code (4 atoms): 5 s on 4 vCPUs (AMD EPYC)."]}